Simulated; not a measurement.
{"formula": "Cu2CdCl4", "space_group": "P-42m", "property": "spin–orbit splittings at the band edges", "method": {"name": "r²SCAN with spin–orbit coupling", "program": "dft", "known_error": "In our tests on 11 semiconductors with no atom heavier than tellurium, r²SCAN's split-off energies were typically 5% under the measured ones (in Carrier and Wei, arXiv:cond-mat/0403409), while its gaps are usually too narrow, and its spin splittings have had only one test against measurement (Sakano et al., arXiv:1205.3005)."}, "notes": ["The bands, and so the gap, were made self-consistent with spin–orbit coupling, with no atom moved.", "Coordinates of k are in the reciprocal axes of the conventional cell.", "The remaining notes are on the crystal's structure and ground state.", "r²SCAN binds monovalent Cu in halides too weakly against divalent Cu and the metal, by 0.3 to 0.5 eV for each Cu atom in our tests against measurement. So it makes the real CuCl, CuBr and CuI unstable, and halides with less Cu too stable.", "r²SCAN puts Cu's and Ag's filled d levels too high, so such a compound's gap is typically 1 to 2 eV too narrow, and can close."], "caution": "Some of these results are doubtful; see the notes after them.", "values": {"r²SCAN_gap_without_the_coupling_eV": 1.07, "r²SCAN_gap_with_the_coupling_eV": 1.02, "valence_top_at": "near k = (0.03, 0.01, 0.01)", "conduction_bottom_at": "Γ", "valence_spin_splitting_meV": 9, "valence_spin_splitting_coefficient_α_eV_Å": 0.13, "conduction_spin_splitting_meV": 0, "conduction_spin_splitting_coefficient_α_eV_Å": "under 0.05"}, "structure": {"cell": {"a": 5.374, "c": 5.671}, "sites": [["Cu", "2e", 0.5, 0, 0], ["Cd", "1b", 0.5, 0.5, 0.5], ["Cl", "4n", 0.2383, 0.2383, 0.2346]], "relaxed_in": "r²SCAN", "starting_structure": "a calculated one, made by putting other elements into a structure from the Materials Project or the Crystallography Open Database and relaxing it with the learned potential PET-OMat"}, "ground_state": {"method": "r²SCAN", "program": "dft", "energy_above_hull_meV_per_atom": 68, "magnetic_order": "none"}, "notes_on_the_results": {"notes": ["r²SCAN's gap with the coupling, 1.02 eV, is well under HSE06's with spin–orbit coupling, 2.42, which can make the spin splittings many times too large.", "Without the coupling, the valence edge at Γ has three levels within 172 meV. With it, the second pair of levels there lies 76 meV lower than the first, and the third 221 meV lower. The closest fit to one threefold level has a split-off energy of 97 meV, with the reverse of the coupling's sign in p orbitals. That doesn't count as a value, since unrelated levels can fit an energy so far under their spread by chance.", "Without the coupling, the conduction edge isn't a threefold level that lies clear of the other bands, so it gets no split-off energy.", "Spins at the valence edge: the band's two branches lie 9.4 meV apart. The edge lies 0.039 Å⁻¹ from Γ, where time reversal makes them meet, and 1.2 meV higher than the band there. Near Γ they part by 2αk, with a linear coefficient α of 0.13 eV Å across [0 0 1] and next to nothing along it. The two branches carry next to no spin. What they have is about 4% of a full spin, and its share on one axis, 50%, doesn't count.", "Spins at the conduction edge: the band's two branches lie within 1 meV of each other. Near Γ they have no splitting that is linear in k, or one with a coefficient under 0.05 eV Å. The fit gives about 0.005, which is too small to be resolved here."]}, "run_times": {"this_property": ["r²SCAN+SOC single point with band energies (7 atoms, 54 k-points, with a search for the band edges over many further k-points): 22 s on 16 vCPUs (Intel Xeon)."]}}